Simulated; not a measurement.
{"series": "A film of tetragonal (P4mm) PbZr₀.₅Ti₀.₅O₃ (001), 17 cation planes thick, at the polar bulk's lattice, between Ni-ended NiAl(001) electrodes", "what_changes": "the film's endings", "about": "These values are gathered from the members' own records, and the series may have further members that aren't given here. A pair of members is compared in the methods that have both. The methods disagree on it if two put it in opposite orders, each by more than any stated margin, and it's otherwise too close to tell if one is within that margin. Signs are counted likewise. A percentage is null where the mean size is within the margin. Agreement between methods doesn't show that they're right.", "quantities": [{"quantity": "the electron barrier at the top electrode, with the polarisation pointing towards it, with HSE06's band edges, in eV", "methods_and_checks": ["Each is a shorted, periodic stack at 0 K, relaxed in r²SCAN+rVV10 in VASP from one domain, with interfaces that the learned potential PET-MAD proposed. The other methods are single points on that structure. The electrodes are strained onto the film, by amounts and in cells that can differ between members. An alloy is one ordered arrangement. A stack with an electrode of pure Fe, Co or Ni has collinear spin, and any other has no spin, even if it's magnetic. A barrier is the distance from the Fermi level to the film's band edge, extrapolated to its outermost cations along the straight line of the electrostatic potential at its middle's atoms, whose slope is the field. In a polar (001) fluorite that line is fitted with a tail from each face, which falls to 31% a plane, so its field is the one that the middle would have without the faces' distortions. The values with HSE06's edges are r²SCAN+rVV10's, moved by HSE06's shift of the edge in the film's bulk, so for one bulk their changes are r²SCAN+rVV10's own. These ideal interfaces miss our marks against measured ones, which are rough, oxidised and full of defects. Our 52 barriers with HSE06's edges are a mean of 0.6 eV (28%) off, counting three that we couldn't calculate as wholly wrong, and their changes between electrodes 0.47 eV (94%), with 71% of signs right. In GaN the Fermi level always came out too near the valence band, by up to 1.2 eV. In our own tests, HSE06 in the whole stack differed from its edges alone by a mean of 0.15 eV, and by up to 0.7 (25%). An electrode twice as thick moved two stacks' barriers by up to 0.07 eV (3%), and Quantum ESPRESSO matched VASP's PBEsol barriers to a mean of 0.01 eV (under 1%). Faces of nearly the same energy can have very different barriers, and the search can miss a lower one. Between HfO₂, Hf₀.₅Zr₀.₅O₂ and ZrO₂ on one electrode, beyond the usual shift between those films, 30% of the barriers differed by over 0.25 eV (14% of their mean), and the worst by 2.5 eV, which can reverse the change on switching. So such a difference may come from the face that was found, and not from the film or electrode."], "members": [{"member": "ending in (Zr,Ti)O₂", "note": "It has doubts on the k-mesh. "}, {"member": "ending in PbO", "note": "Symmetry holds its faces, which may be at a saddle point.", "HSE06's edges on r²SCAN+rVV10's line-up": 1.08}]}, {"quantity": "the electron barrier at the top electrode, with the polarisation pointing towards it, in eV", "methods_and_checks": ["Each is a shorted, periodic stack at 0 K, relaxed in r²SCAN+rVV10 in VASP from one domain, with interfaces that the learned potential PET-MAD proposed. The other methods are single points on that structure. The electrodes are strained onto the film, by amounts and in cells that can differ between members. An alloy is one ordered arrangement. A stack with an electrode of pure Fe, Co or Ni has collinear spin, and any other has no spin, even if it's magnetic. A barrier is the distance from the Fermi level to the film's band edge, extrapolated to its outermost cations along the straight line of the electrostatic potential at its middle's atoms, whose slope is the field. In a polar (001) fluorite that line is fitted with a tail from each face, which falls to 31% a plane, so its field is the one that the middle would have without the faces' distortions. These ideal interfaces miss our marks against measured ones, which are rough, oxidised and full of defects. Our 52 barriers with HSE06's edges are a mean of 0.6 eV (28%) off, counting three that we couldn't calculate as wholly wrong, and their changes between electrodes 0.47 eV (94%), with 71% of signs right. In GaN the Fermi level always came out too near the valence band, by up to 1.2 eV. In our own tests, HSE06 in the whole stack differed from its edges alone by a mean of 0.15 eV, and by up to 0.7 (25%). An electrode twice as thick moved two stacks' barriers by up to 0.07 eV (3%), and Quantum ESPRESSO matched VASP's PBEsol barriers to a mean of 0.01 eV (under 1%). Faces of nearly the same energy can have very different barriers, and the search can miss a lower one. Between HfO₂, Hf₀.₅Zr₀.₅O₂ and ZrO₂ on one electrode, beyond the usual shift between those films, 30% of the barriers differed by over 0.25 eV (14% of their mean), and the worst by 2.5 eV, which can reverse the change on switching. So such a difference may come from the face that was found, and not from the film or electrode."], "members": [{"member": "ending in (Zr,Ti)O₂", "note": "It has doubts on the k-mesh. ", "r²SCAN+rVV10": -0.11, "PBEsol": -0.17, "LDA": -0.19, "RPBE": -0.16}, {"member": "ending in PbO", "note": "Symmetry holds its faces, which may be at a saddle point.", "r²SCAN+rVV10": 0.78, "PBEsol": 0.59, "LDA": 0.54, "RPBE": 0.62}], "agreement": {"margin": 0.05, "all methods": {"on_each_member's_sign": {"agree": 2, "disagree": 0}, "on_each_pair's_order": {"agree": 1, "disagree": 0}}, "PBEsol against r²SCAN+rVV10": {"on_each_member's_sign": {"agree": 2, "disagree": 0}, "on_each_pair's_order": {"agree": 1, "disagree": 0}, "mean_difference": -0.125, "mean_absolute_difference_as_percent_of_the_mean_size": 28.1, "mean_absolute_difference_in_changes_between_members_as_percent_of_their_mean_size": 14.6}, "LDA against r²SCAN+rVV10": {"on_each_member's_sign": {"agree": 2, "disagree": 0}, "on_each_pair's_order": {"agree": 1, "disagree": 0}, "mean_difference": -0.16, "mean_absolute_difference_as_percent_of_the_mean_size": 36.0, "mean_absolute_difference_in_changes_between_members_as_percent_of_their_mean_size": 18.0}, "RPBE against r²SCAN+rVV10": {"on_each_member's_sign": {"agree": 2, "disagree": 0}, "on_each_pair's_order": {"agree": 1, "disagree": 0}, "mean_difference": -0.105, "mean_absolute_difference_as_percent_of_the_mean_size": 23.6, "mean_absolute_difference_in_changes_between_members_as_percent_of_their_mean_size": 12.4}}}, {"quantity": "the electron barrier at the top electrode, with the polarisation pointing away from it, with HSE06's band edges, in eV", "methods_and_checks": ["Each is a shorted, periodic stack at 0 K, relaxed in r²SCAN+rVV10 in VASP from one domain, with interfaces that the learned potential PET-MAD proposed. The other methods are single points on that structure. The electrodes are strained onto the film, by amounts and in cells that can differ between members. An alloy is one ordered arrangement. A stack with an electrode of pure Fe, Co or Ni has collinear spin, and any other has no spin, even if it's magnetic. A barrier is the distance from the Fermi level to the film's band edge, extrapolated to its outermost cations along the straight line of the electrostatic potential at its middle's atoms, whose slope is the field. In a polar (001) fluorite that line is fitted with a tail from each face, which falls to 31% a plane, so its field is the one that the middle would have without the faces' distortions. The values with HSE06's edges are r²SCAN+rVV10's, moved by HSE06's shift of the edge in the film's bulk, so for one bulk their changes are r²SCAN+rVV10's own. These ideal interfaces miss our marks against measured ones, which are rough, oxidised and full of defects. Our 52 barriers with HSE06's edges are a mean of 0.6 eV (28%) off, counting three that we couldn't calculate as wholly wrong, and their changes between electrodes 0.47 eV (94%), with 71% of signs right. In GaN the Fermi level always came out too near the valence band, by up to 1.2 eV. In our own tests, HSE06 in the whole stack differed from its edges alone by a mean of 0.15 eV, and by up to 0.7 (25%). An electrode twice as thick moved two stacks' barriers by up to 0.07 eV (3%), and Quantum ESPRESSO matched VASP's PBEsol barriers to a mean of 0.01 eV (under 1%). Faces of nearly the same energy can have very different barriers, and the search can miss a lower one. Between HfO₂, Hf₀.₅Zr₀.₅O₂ and ZrO₂ on one electrode, beyond the usual shift between those films, 30% of the barriers differed by over 0.25 eV (14% of their mean), and the worst by 2.5 eV, which can reverse the change on switching. So such a difference may come from the face that was found, and not from the film or electrode."], "members": [{"member": "ending in (Zr,Ti)O₂", "note": "It has doubts on the k-mesh. ", "HSE06's edges on r²SCAN+rVV10's line-up": 1.61}, {"member": "ending in PbO", "note": "Symmetry holds its faces, which may be at a saddle point.", "HSE06's edges on r²SCAN+rVV10's line-up": 1.8}]}, {"quantity": "the electron barrier at the top electrode, with the polarisation pointing away from it, in eV", "methods_and_checks": ["Each is a shorted, periodic stack at 0 K, relaxed in r²SCAN+rVV10 in VASP from one domain, with interfaces that the learned potential PET-MAD proposed. The other methods are single points on that structure. The electrodes are strained onto the film, by amounts and in cells that can differ between members. An alloy is one ordered arrangement. A stack with an electrode of pure Fe, Co or Ni has collinear spin, and any other has no spin, even if it's magnetic. A barrier is the distance from the Fermi level to the film's band edge, extrapolated to its outermost cations along the straight line of the electrostatic potential at its middle's atoms, whose slope is the field. In a polar (001) fluorite that line is fitted with a tail from each face, which falls to 31% a plane, so its field is the one that the middle would have without the faces' distortions. These ideal interfaces miss our marks against measured ones, which are rough, oxidised and full of defects. Our 52 barriers with HSE06's edges are a mean of 0.6 eV (28%) off, counting three that we couldn't calculate as wholly wrong, and their changes between electrodes 0.47 eV (94%), with 71% of signs right. In GaN the Fermi level always came out too near the valence band, by up to 1.2 eV. In our own tests, HSE06 in the whole stack differed from its edges alone by a mean of 0.15 eV, and by up to 0.7 (25%). An electrode twice as thick moved two stacks' barriers by up to 0.07 eV (3%), and Quantum ESPRESSO matched VASP's PBEsol barriers to a mean of 0.01 eV (under 1%). Faces of nearly the same energy can have very different barriers, and the search can miss a lower one. Between HfO₂, Hf₀.₅Zr₀.₅O₂ and ZrO₂ on one electrode, beyond the usual shift between those films, 30% of the barriers differed by over 0.25 eV (14% of their mean), and the worst by 2.5 eV, which can reverse the change on switching. So such a difference may come from the face that was found, and not from the film or electrode."], "members": [{"member": "ending in (Zr,Ti)O₂", "note": "It has doubts on the k-mesh. ", "r²SCAN+rVV10": 1.3, "PBEsol": 1.07, "LDA": 1.03, "RPBE": 1.11}, {"member": "ending in PbO", "note": "Symmetry holds its faces, which may be at a saddle point.", "r²SCAN+rVV10": 1.5, "RPBE": 1.32}]}, {"quantity": "the upward polarisation in the film's middle, as a share of the bulk's at the same strain, after relaxing from the upward state", "methods_and_checks": ["Each is a shorted, periodic stack at 0 K, relaxed in r²SCAN+rVV10 in VASP from one domain, with interfaces that the learned potential PET-MAD proposed. The other methods are single points on that structure. The electrodes are strained onto the film, by amounts and in cells that can differ between members. An alloy is one ordered arrangement. A stack with an electrode of pure Fe, Co or Ni has collinear spin, and any other has no spin, even if it's magnetic. The barriers' changes on switching also miss our mark. Eight are a mean of 0.7 eV (130%) from measured ones, which is worse than guessing no change. SrRuO₃'s screening length on BaTiO₃ is 2.1 and 3.4 times two measured ones. An electrode twice as thick moved two stacks' changes by 0.05 eV (14 and 10%). Faces of nearly the same energy can have very different barriers, and the search can miss a lower one. Between HfO₂, Hf₀.₅Zr₀.₅O₂ and ZrO₂ on one electrode, beyond the usual shift between those films, 30% of the barriers differed by over 0.25 eV (14% of their mean), and the worst by 2.5 eV, which can reverse the change on switching. So such a difference may come from the face that was found, and not from the film or electrode."], "members": [{"member": "ending in (Zr,Ti)O₂", "note": "It has doubts on the k-mesh. ", "r²SCAN+rVV10": 0.87}, {"member": "ending in PbO", "note": "Symmetry holds its faces, which may be at a saddle point.", "r²SCAN+rVV10": 0.94}]}, {"quantity": "the top electrode's electron barrier with the polarisation pointing away from it, less that with it pointing towards it, in eV", "methods_and_checks": ["Each is a shorted, periodic stack at 0 K, relaxed in r²SCAN+rVV10 in VASP from one domain, with interfaces that the learned potential PET-MAD proposed. The other methods are single points on that structure. The electrodes are strained onto the film, by amounts and in cells that can differ between members. An alloy is one ordered arrangement. A stack with an electrode of pure Fe, Co or Ni has collinear spin, and any other has no spin, even if it's magnetic. A barrier is the distance from the Fermi level to the film's band edge, extrapolated to its outermost cations along the straight line of the electrostatic potential at its middle's atoms, whose slope is the field. In a polar (001) fluorite that line is fitted with a tail from each face, which falls to 31% a plane, so its field is the one that the middle would have without the faces' distortions. A cubic electrode on a perovskite starts from one registry in both polarities, and otherwise each polarity has its own lowest interfaces. A change in their bonding can outweigh the imperfect screening, and reverse the sign. The barriers' changes on switching also miss our mark. Eight are a mean of 0.7 eV (130%) from measured ones, which is worse than guessing no change. SrRuO₃'s screening length on BaTiO₃ is 2.1 and 3.4 times two measured ones. An electrode twice as thick moved two stacks' changes by 0.05 eV (14 and 10%). Faces of nearly the same energy can have very different barriers, and the search can miss a lower one. Between HfO₂, Hf₀.₅Zr₀.₅O₂ and ZrO₂ on one electrode, beyond the usual shift between those films, 30% of the barriers differed by over 0.25 eV (14% of their mean), and the worst by 2.5 eV, which can reverse the change on switching. So such a difference may come from the face that was found, and not from the film or electrode."], "members": [{"member": "ending in (Zr,Ti)O₂", "note": "It has doubts on the k-mesh. "}, {"member": "ending in PbO", "note": "Symmetry holds its faces, which may be at a saddle point."}]}, {"quantity": "the top electrode's effective screening length, in Å", "methods_and_checks": ["Each is a shorted, periodic stack at 0 K, relaxed in r²SCAN+rVV10 in VASP from one domain, with interfaces that the learned potential PET-MAD proposed. The other methods are single points on that structure. The electrodes are strained onto the film, by amounts and in cells that can differ between members. An alloy is one ordered arrangement. A stack with an electrode of pure Fe, Co or Ni has collinear spin, and any other has no spin, even if it's magnetic. A barrier is the distance from the Fermi level to the film's band edge, extrapolated to its outermost cations along the straight line of the electrostatic potential at its middle's atoms, whose slope is the field. In a polar (001) fluorite that line is fitted with a tail from each face, which falls to 31% a plane, so its field is the one that the middle would have without the faces' distortions. The effective screening length is ε₀ times the barrier's change on switching, over the displacement field's. A cubic electrode on a perovskite starts from one registry in both polarities, and otherwise each polarity has its own lowest interfaces. A change in their bonding can outweigh the imperfect screening, and reverse the sign. The barriers' changes on switching also miss our mark. Eight are a mean of 0.7 eV (130%) from measured ones, which is worse than guessing no change. SrRuO₃'s screening length on BaTiO₃ is 2.1 and 3.4 times two measured ones. An electrode twice as thick moved two stacks' changes by 0.05 eV (14 and 10%). Faces of nearly the same energy can have very different barriers, and the search can miss a lower one. Between HfO₂, Hf₀.₅Zr₀.₅O₂ and ZrO₂ on one electrode, beyond the usual shift between those films, 30% of the barriers differed by over 0.25 eV (14% of their mean), and the worst by 2.5 eV, which can reverse the change on switching. So such a difference may come from the face that was found, and not from the film or electrode."], "members": [{"member": "ending in (Zr,Ti)O₂", "note": "It has doubts on the k-mesh. "}, {"member": "ending in PbO", "note": "Symmetry holds its faces, which may be at a saddle point."}]}, {"quantity": "the field along the polarisation, in MV/cm", "methods_and_checks": ["Each is a shorted, periodic stack at 0 K, relaxed in r²SCAN+rVV10 in VASP from one domain, with interfaces that the learned potential PET-MAD proposed. The other methods are single points on that structure. The electrodes are strained onto the film, by amounts and in cells that can differ between members. An alloy is one ordered arrangement. A stack with an electrode of pure Fe, Co or Ni has collinear spin, and any other has no spin, even if it's magnetic. A barrier is the distance from the Fermi level to the film's band edge, extrapolated to its outermost cations along the straight line of the electrostatic potential at its middle's atoms, whose slope is the field. In a polar (001) fluorite that line is fitted with a tail from each face, which falls to 31% a plane, so its field is the one that the middle would have without the faces' distortions. A cubic electrode on a perovskite starts from one registry in both polarities, and otherwise each polarity has its own lowest interfaces. A change in their bonding can outweigh the imperfect screening, and reverse the sign. The barriers' changes on switching also miss our mark. Eight are a mean of 0.7 eV (130%) from measured ones, which is worse than guessing no change. SrRuO₃'s screening length on BaTiO₃ is 2.1 and 3.4 times two measured ones. An electrode twice as thick moved two stacks' changes by 0.05 eV (14 and 10%). Faces of nearly the same energy can have very different barriers, and the search can miss a lower one. Between HfO₂, Hf₀.₅Zr₀.₅O₂ and ZrO₂ on one electrode, beyond the usual shift between those films, 30% of the barriers differed by over 0.25 eV (14% of their mean), and the worst by 2.5 eV, which can reverse the change on switching. So such a difference may come from the face that was found, and not from the film or electrode."], "members": [{"member": "ending in (Zr,Ti)O₂", "note": "It has doubts on the k-mesh. "}, {"member": "ending in PbO", "note": "Symmetry holds its faces, which may be at a saddle point."}]}]}